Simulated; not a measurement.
{"formula": "ZrI3", "space_group": "Pmmn", "property": "relaxed structure and ground state", "method": {"name": "r²SCAN", "program": "ABINIT 10.8.3", "in_general": "The crystal is relaxed with density functional theory in ABINIT, a plane-wave PAW code, using r²SCAN, a meta-GGA functional, with spin. DFT starts from a learned potential's guess (PET-MAD or PET-OMat) where that lies near the starting structure, and from the starting structure too where the guess goes far. A few collinear magnetic orders are tried wherever a moment survives, and the relaxation keeps the starting symmetry unless such an order lowers it. All this is at 0 K, for perfectly ordered crystals, without zero-point energy, spin–orbit coupling, a Hubbard U or long-range dispersion forces. ABINIT's PAW files are the JTH set, which was made with PBE.", "caveats": ["Spin–orbit coupling, which is left out, may narrow or close this gap. In our tests on 207 iodides, pooled over methods from PBE and r²SCAN to hybrids and G₀W₀, it took 0.2 eV off the gap in the median, and up to 0.5.", "An early structure has it in P6₃/mcm. This is the later one, in Pmmn, with Zr in pairs."]}, "values": {"volume_Å3_per_atom": 41.73, "density_g_per_cm3": 4.7, "formation_energy_eV_per_atom": -1.136, "band_gap_eV": 0.43, "least_direct_gap_eV": 0.52, "magnetic_order": "none"}, "structure": {"origin_choice": 2, "cell": {"a": 6.695, "b": 13.13, "c": 7.595}, "sites": [["Zr", "4f", 0.0194, 0.25, 0.2464], ["I", "2a", 0.25, 0.25, 0.9253], ["I", "2b", 0.25, 0.75, 0.4439], ["I", "4e", 0.25, 0.0891, 0.4075], ["I", "4e", 0.25, 0.5949, 0.9079]], "relaxed_in": "r²SCAN", "starting_structure": "a calculated one from the Materials Project", "before_relaxation": {"space_group": "Pmmn", "origin_choice": 2, "cell": {"a": 6.68, "b": 13.194, "c": 7.6}, "sites": [["Zr", "4f", 0.0178, 0.25, 0.2469], ["I", "2a", 0.25, 0.25, 0.9266], ["I", "2b", 0.25, 0.75, 0.4424], ["I", "4e", 0.25, 0.0904, 0.4076], ["I", "4e", 0.25, 0.595, 0.9081]]}}, "notes_on_the_results": {"notes": ["Relaxed ZrI₃: space group Pmmn, 16 atoms in the primitive cell, 41.73 Å³ per atom, 4.70 g/cm³", "Neighbours: Zr has 6 I (3 at 2.89 and 3 at 2.96 Å) and 2 Zr at 3.09 and 3.61 Å [ZrI₆ octahedron, angles 87 to 94°]. I1 has 2 Zr at 2.89 Å (65° apart). I2 has 2 Zr at 2.96 Å (75° apart). I3 has 2 Zr at 2.89 Å (65° apart). I4 has 2 Zr at 2.96 Å (75° apart).", "The strongest bonds, judged by their lengths, form chains, and the shortest contact between those is I–I at 4.32 Å.", "Formation energy: −1.136 eV per atom, from ω-Zr (space group P6/mmm, lower in r²SCAN than its usual form) and solid I₂ (space group Cmce).", "Magnetism: no moments. No lower state came from starting with parallel or opposed spins.", "Band gap (r²SCAN): 0.43 eV, indirect, from the zone-boundary point k = (0.5, 0.5, 0.5) to the zone-boundary point k = (0, 0.5, 0.5). The least direct gap is 0.52 eV, at the zone-boundary point k = (0.5, 0.5, 0.5). Spin–orbit coupling, which is left out, may narrow or close this gap. In our tests on 207 iodides, pooled over methods from PBE and r²SCAN to hybrids and G₀W₀, it took 0.2 eV off the gap in the median, and up to 0.5. Here k is in the reciprocal axes of the conventional cell."]}, "run_times": {"this_calculation": ["The learned potential PET-MAD, first guess at the structure, which DFT may not use (16 atoms): 13 s on 4 vCPUs (AMD EPYC).", "ABINIT, r²SCAN single point, 4 runs (16 atoms): from 4.6 min (8 k-points, spin-polarised, light settings) to 8.1 min (18 k-points, spin-polarised, light settings) on 16 vCPUs (AMD EPYC), summing to 26 min.", "The learned potential PET-OMat, finite-difference Hessian to precondition DFT's relaxation, 2 runs (16 atoms): 11 s each on 4 vCPUs (Intel Xeon).", "ABINIT, r²SCAN relaxation, 2 runs (16 atoms): 20 min (18 k-points, 5 steps) and 40 min (36 k-points, 3 steps) on 16 vCPUs (AMD EPYC).", "ABINIT, r²SCAN single point with band energies (16 atoms, 36 k-points, bands at 113 k-points): 29 min on 16 vCPUs (AMD EPYC).", "Together these used 31 vCPU-hours."]}}